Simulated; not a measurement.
{"formula": "Co2AgZn3", "space_group": "Cmmm", "property": "magnetocrystalline anisotropy and orbital moments", "method": {"name": "r²SCAN with spin–orbit coupling, in the projected form, by second variation, summed by tetrahedra", "program": "dft", "known_error": "On 20 ferromagnetic metals in our tests, given their measured structures and orders, it had the measured easy direction for 16 and the anisotropy constant within a factor of two for 10, but another order can reverse its sign. r²SCAN has no unique form for spins that can tilt. On 60 random magnets with small cells, in the DFT code but with smearing, older PAW data and coarser k-meshes, the spin–orbit part in its multicollinear form, which we trust less, differed from the projected form's by a median of 21%, and had the other sign for 6. In the projected form, second variation came within 10% of self-consistent runs for 56 of the 58 of those that had both."}, "notes": ["These values belong to the calculated collinear order, which may well not be the real one, and another order would have others.", "The anisotropy field is 2K/M, the magnetic hardness is √(K/μ₀M²), and the bound on the energy product is for a coercivity as large as that field.", "The anisotropy is for 0 K, and includes the dipolar energy. We haven't tested the orbital moments against measurements.", "An element's sites are numbered as they come in the structure.", "The remaining notes are on the crystal's structure and ground state.", "r²SCAN puts the magnetic metals Cr, Fe and Co too low in energy beside many of their compounds, so one that has been made can seem unstable, most of all where that element is among its competing phases.", "r²SCAN can give a metal moments that are too large, or that the real one lacks, and can choose the wrong order."], "caution": "The crystal's structure or ground state is in some doubt; see the notes after the results.", "structure": {"cell": {"a": 3.848, "b": 11.674, "c": 3.552}, "sites": [["Co", "4i", 0, 0.3311, 0], ["Ag", "2a", 0, 0, 0], ["Zn", "2c", 0.5, 0, 0.5], ["Zn", "4j", 0, 0.1753, 0.5]], "relaxed_in": "r²SCAN", "starting_structure": "a guess, made by putting other elements into a known structure and scaling its cell"}, "values": {"anisotropy_constant_MJ_per_m3": 0.21, "anisotropy_energy_meV_per_magnetic_atom": 0.053, "easy_axis": "a", "hard_axis": "c", "direction_is_clear_of_the_k_point_error": true, "anisotropy_field_T": 1.2, "magnetic_hardness_parameter": 1.17, "bound_on_the_energy_product_kJ_per_m3": 39, "spin_magnetisation_T": 0.45, "orbital_moments_μB": {"spins along a": {"Co": 0.068, "Zn1": -0.002}, "spins along b": {"Co": 0.067, "Zn1": 0.0}}}, "ground_state": {"method": "r²SCAN", "program": "dft", "energy_above_hull_meV_per_atom": 100, "magnetic_order": "ferromagnetic", "kind_of_order_is_decided_in_this_method": false}, "notes_on_the_results": {"notes": ["Spin–orbit coupling is added to the collinear state by second variation. In r²SCAN the spin moments within atomic spheres are Co 1.65, Zn2 −0.03 μB.", "The easiest direction is a. Spins along b cost 0.053 meV per magnetic atom more, and along c, the hardest, 0.210. The barrier between the first two is K = 0.214 MJ/m³, to within about 0.033 from the k-points and how they are summed. The order has less symmetry than the crystal, and these directions are for one of its domains.", "In meV per magnetic atom, the energy along b less that along a is made of +0.055 from spin–orbit coupling in second variation with smearing, −0.005 from removing the smearing and +0.004 from the dipolar fields between the atoms (without a sample's shape). Half the change in each element's spin–orbit energy is Co +0.059, Ag −0.003, Zn −0.002. That splits what two elements cause together equally between them, and would add up to the first part if second order were exact.", "Orbital moments are means over a site's atoms, projected on orthogonalised (Löwdin) atomic orbitals, in second variation, and positive where parallel to the atom's spin.", "The dipolar part is summed over the spin density of the run without spin–orbit coupling. It leaves out each atom's field on itself, taking an atom to be all the points that lie nearest to it.", "In its projected form, r²SCAN sees the spin density only along the direction that is being tested, so a tilt of the spins away from that direction has no exchange field.", "The finest k-mesh has 1,960 points. The directions' energies are summed on it by tetrahedra, which have no smearing but converge more slowly with the k-mesh. The density, the spin and orbital moments and the elements' shares have a Gaussian smearing of 0.1 eV. The PAW data and the cutoff, of 561 eV, are the defaults of the DFT code.", "The remaining notes are on the crystal's structure and ground state.", "The crystal's relaxation moved far from the starting structure."]}, "run_times": {"this_property": ["r²SCAN single point (12 atoms, 245 k-points, spin-polarised): 42 s on 8 vCPUs (Intel Xeon).", "NumPy and SciPy, dipolar sum over the spin density: 4 s on 8 vCPUs (Intel Xeon).", "r²SCAN single point with force-theorem magnetic anisotropy, continued from the converged state (12 atoms, 245 k-points, 1,960-point k-mesh for the non-self-consistent bands, spin-polarised): 4.9 min on 8 vCPUs (Intel Xeon).", "Together these used 45 vCPU-minutes."]}}